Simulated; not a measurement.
{"formula": "Tl4Sn5Sb8Se24", "space_group": "C2/m", "property": "orbital make-up of the electronic states", "method": {"name": "r²SCAN+rVV10, with Löwdin's projections of the states", "program": "our DFT code", "known_error": "In our tests on 61 crystals, our DFT code and VASP agreed within 0.05 eV on a centre and 1 point on a share nine times in ten, but another choice of orbitals often changes a share by 10 to 60% of itself, and typically moves a centre by 0.1 eV, or by 0.3 for an early metal's d and 0.7 for a metal's p."}, "notes": ["Our DFT code projects the states on free atoms' orbitals, made orthogonal by Löwdin's method, and our own script averages over energy, so counts and shares are approximate.", "A shell's centre is the mean energy of the middle 80% of its filled states, over all its element's atoms, and its marks are the means around their 10% and 90% points. Its count includes its share of the bonds, so a formally empty shell has one too.", "Energies are from the Fermi level, and states are counted down to −17 eV. A shell may have gaps between its marks, so its centre is a mean and needn't be a level. Weight in a distant band can pull a mark far out, and the centre too.", "Densities of states are of both spins, and are converged to about 5%, except beside narrow peaks and in dips. Those at the Fermi level are averaged over about 0.1 eV, so beside a steep edge they take in its tail.", "The rest of the states lies in shells that aren't named, such as most elements' outer s, or in no orbital, as between the atoms.", "These states are calculated without spin–orbit coupling, which would split Sb 5p, Se 4p, Sn 5p and Tl 6p."], "caution": "The crystal's structure or ground state is in some doubt; see the notes after the results.", "structure": {"cell": {"a": 43.002, "b": 3.962, "c": 13.413, "beta": 99.81}, "sites": [["Tl", "4i", 0.0039, 0, 0.351], ["Tl", "4i", 0.2922, 0, 0.9105], ["Sn", "2a", 0, 0, 0], ["Sn", "4i", 0.1404, 0, 0.3058], ["Sn", "4i", 0.2872, 0, 0.5594], ["Sb", "4i", 0.0872, 0, 0.5911], ["Sb", "4i", 0.1887, 0, 0.793], ["Sb", "4i", 0.3895, 0, 0.1348], ["Sb", "4i", 0.4308, 0, 0.8322], ["Se", "4i", 0.0629, 0, 0.0157], ["Se", "4i", 0.0695, 0, 0.7686], ["Se", "4i", 0.0797, 0, 0.3253], ["Se", "4i", 0.1584, 0, 0.9464], ["Se", "4i", 0.203, 0, 0.2974], ["Se", "4i", 0.2254, 0, 0.5829], ["Se", "4i", 0.2713, 0, 0.1296], ["Se", "4i", 0.3489, 0, 0.548], ["Se", "4i", 0.3642, 0, 0.2974], ["Se", "4i", 0.3652, 0, 0.8357], ["Se", "4i", 0.4561, 0, 0.4646], ["Se", "4i", 0.4981, 0, 0.8559]], "relaxed_in": "r²SCAN+rVV10", "starting_structure": "a measured one from the Crystallography Open Database"}, "values": {"filled_shells": {"Tl 6s": {"electrons_per_atom": 1.9, "centre_eV": -4.92, "lower_mark_eV": -6.5, "upper_mark_eV": -1.4}, "Tl 6p": {"electrons_per_atom": 1.0, "centre_eV": null, "lower_mark_eV": null, "upper_mark_eV": -1.4}, "Sn 5s": {"electrons_per_atom": 1.3, "centre_eV": -8.29, "lower_mark_eV": -13.9, "upper_mark_eV": -5.8}, "Sn 5p": {"electrons_per_atom": 2.1, "centre_eV": null, "lower_mark_eV": null, "upper_mark_eV": -2.6}, "Sb 5s": {"electrons_per_atom": 1.9, "centre_eV": -8.55, "lower_mark_eV": -12.8, "upper_mark_eV": -1.5}, "Sb 5p": {"electrons_per_atom": 2.5, "centre_eV": null, "lower_mark_eV": null, "upper_mark_eV": -2.0}, "Se 4p": {"electrons_per_atom": 4.5, "centre_eV": -2.86, "lower_mark_eV": -6.2, "upper_mark_eV": -1.1}}, "states_at_the_fermi_level_per_eV_per_atom": 0.087, "mean_states_per_eV_per_atom_in_ranges_from_the_fermi_level": {"−1.5 to 0 eV": 0.45, "−0.3 to 0 eV": 0.18, "0 to 0.3 eV": 0.079, "0 to 1.5 eV": 0.2}, "shares_at_the_fermi_level_percent": {"Se 4p": 68, "Sb 5s": 13, "Sn 5s": 9, "Sb 5p": 3, "Tl 6p": 2, "Sn 5p": 1, "Tl 6s": 1, "the rest": 3}, "states_at_the_fermi_level_per_eV_per_atom_of_its_element": {"Tl 6s": 0.008, "Tl 6p": 0.014, "Sn 5s": 0.064, "Sn 5p": 0.009, "Sb 5s": 0.058, "Sb 5p": 0.012, "Se 4p": 0.1}}, "ground_state": {"method": "r²SCAN+rVV10", "program": "our DFT code", "energy_above_hull_meV_per_atom": 2, "magnetic_order": "none"}, "notes_on_the_results": {"notes": ["Part of Tl 6p lies far down, among the s bands, which pull its lower mark down to −13.6 eV, and can pull its centre too, which comes out at −5.01 eV, so neither is given as a value.", "Part of Sn 5p lies far down, among the s bands, which pull its lower mark down to −13.7 eV, and can pull its centre too, which comes out at −5.94 eV, so neither is given as a value.", "Part of Sb 5p lies far down, among the s bands, which pull its lower mark down to −11.1 eV, and can pull its centre too, which comes out at −4.27 eV, so neither is given as a value.", "Within 1.5 eV of the Fermi level the density of states, per eV and atom and averaged over about 0.1 eV, is highest (1.01) at −1.45 eV. Within 1.5 eV of the Fermi level it is lowest (0.071) at +0.05 eV.", "The remaining notes are on the crystal's structure and ground state.", "The ground state's bands, in r²SCAN+rVV10, touch or overlap only slightly, and that functional can close a real gap."]}, "run_times": {"this_property": ["Our DFT code, r²SCAN+rVV10 single point with density of states (41 atoms, 243 k-points, 1,445-point k-mesh for the density of states): 19 min on 16 vCPUs (AMD EPYC)."]}}